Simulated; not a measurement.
{"material": "amorphous SiO₂/largely crystalline HfO₂ with an oxide layer of 75% Al and 25% Ge", "family": "dipole layers between amorphous silica and largely crystalline hafnia", "design": {"dopant": "Ge", "codopant": "Al", "share": 75}, "added_cations_1e14_per_cm2": {"Al": 5.44, "Ge": 1.81}, "method": "Learned potentials made this structure. NEP89 quenched the two films, and PET-MAD relaxed them, and then, with every mass set to 25 u, melted the middle of the stack at 5000 K, held it at 3200 K for 4.5 ps, cooled it to 1400 K in 9 ps and then to 100 K, and relaxed it. r²SCAN at 500 eV (PAW, Γ point, dipole correction) then relaxed it for up to 12 steps, towards 0.12 eV/Å. Atoms tagged 0 stayed where the potentials put them, and those tagged 2 moved as one body. The undoped stacks' and crystalline oxides' values were calculated beforehand in the DFT code, with the same PAW files. A threshold shift is the vacuum step of a blank, which is the same stack with a layer of HfO₂, less this stack's.", "check_against_measurements": "This method missed its check: for six elements, differences between mean shifts were 0.32 V off, where 0.25 was allowed and predicting no change gives 0.44. That supports a large change's direction, and not its size. The other quantities are unchecked. Measured with Al alone, in other stacks: +40 mV for each 10¹⁴/cm² (Suarez-Segovia et al., IEEE Electron Device Letters), and +0.12 V for 0.56 nm of its oxide (Zheng et al., IEEE Transactions on Electron Devices, 2022). No measured shift was compared for Ge.", "limits": "There is no silicon channel, gate metal or fixed charge, and the layer was put at the interface by hand. The potentials have no explicit long-range electrostatics. PET-MAD's energies favour large dipoles more than r²SCAN's do, so it probably exaggerates differences between layers. The slab's free faces can set its gap. The melt's height is fixed by an assumed volume for each oxide, which the added thickness mostly repeats.", "note": "This is one small glass. Its step scatters from glass to glass by 0.6 to 1.2 V, depending on the layer, so only the mean of many is a prediction. A state's shares are as the DFT code divides it among the atoms, and another division would give other shares.", "zero_of_the_shifts": "The blank only adds HfO₂ to HfO₂, which should shift nothing, yet its vacuum step lies 0.26 ± 0.05 V from that of the stack with no layer, for an unknown cause. So the zero of these shifts is unsure by about that much, and those from the blank were mostly more negative than the measured ones.", "threshold_shift_of_all_cells_V": {"mean": 0.224, "standard_error": 0.083, "cells": 125, "mean_from_the_stack_with_no_layer": 0.476}, "r2SCAN": {"vacuum_step_hafnia_less_silica_eV": -2.886, "slab_gap_eV": 3.06, "highest_filled_state_shares": {"Si": 0.02, "O": 0.95, "Hf": 0.0, "Al": 0.02, "Ge": 0.0}, "lowest_empty_state_shares": {"Si": 0.0, "O": 0.44, "Hf": 0.46, "Al": 0.01, "Ge": 0.09}, "threshold_shift_V": 1.925, "largest_force_left_eV_per_angstrom": 0.077, "dopants": {"Al": {"effective_coordination_number": 3.95, "oxygen_bond_angstrom": 1.774, "share_of_its_oxygens_on_Si": 0.42, "share_of_its_oxygens_on_Hf": 0.67}, "Ge": {"effective_coordination_number": 4.14, "oxygen_bond_angstrom": 1.802, "share_of_its_oxygens_on_Si": 0.33, "share_of_its_oxygens_on_Hf": 0.56}}, "Si_O_Si_bridges": 40, "oxygens_on_one_Si": 16, "O_O_bonds": 0}, "structure_from_the_learned_potentials": {"cell_angstrom": [10.5, 10.5, 28.0], "elements": "Si O Si O O Si Si O Si O O O O Si O Si O O O O Si O Si O O Si Si Si O O O O Si O O Si O O O Si O O O Si O Si O O O O O O O Si Si O O O O O O O Si Si Si O Si O O Si O O Hf Hf Hf Hf Hf O O O Hf Hf O Hf Hf O O O O O O Hf O O O O O O Hf Hf O Hf O O O O O O Hf O O O Hf O Hf O Hf Hf O O O O O Hf O Hf O O O O O Hf Hf O Hf Hf O O O O O O O O O Al O O O O O O O Ge Ge O O Al Al Al O O O Al Al", "tags": "111100101001000000000101111000010101001010100010101100110001111111110011222122222111221121121212111112121112121222121121221212121221122121112122111111111111111111111", "positions_angstrom": [[6.934, 4.776, 8.886], [3.809, 3.586, 11.238], [0.244, 1.773, 11.251], [10.138, 0.62, 12.176], [0.617, 8.298, 5.572], [5.634, 7.336, 8.253], [4.158, 4.843, 10.347], [6.863, 6.361, 8.703], [1.199, 8.357, 14.006], [8.092, 10.269, 7.649], [0.619, 5.64, 5.708], [4.972, 7.816, 9.618], [3.835, 1.949, 5.082], [0.667, 4.243, 6.538], [4.625, 6.351, 7.427], [8.202, 0.136, 6.054], [4.425, 3.103, 7.324], [7.179, 9.641, 5.242], [0.771, 4.534, 8.137], [8.822, 2.155, 8.283], [4.677, 1.736, 8.162], [5.487, 4.372, 9.489], [8.435, 2.931, 6.916], [10.154, 9.236, 10.073], [4.358, 6.046, 11.408], [1.668, 3.402, 13.229], [3.646, 0.357, 10.428], [1.352, 7.004, 6.168], [7.817, 1.752, 5.931], [5.42, 7.312, 5.081], [9.778, 3.491, 6.216], [0.55, 1.194, 9.759], [3.579, 0.453, 5.725], [7.893, 3.891, 12.688], [2.006, 3.444, 6.106], [5.746, 8.823, 10.636], [9.753, 10.49, 5.574], [1.272, 7.04, 7.802], [3.132, 2.963, 13.877], [5.799, 8.831, 5.647], [3.839, 0.733, 12.04], [2.869, 7.014, 5.62], [8.277, 9.526, 12.682], [7.788, 0.97, 8.697], [6.238, 1.427, 8.486], [0.658, 9.84, 6.07], [8.006, 4.508, 10.063], [2.009, 0.063, 5.516], [0.926, 6.245, 10.317], [0.725, 9.852, 7.679], [8.078, 0.666, 10.239], [7.321, 8.635, 10.399], [3.978, 0.544, 7.303], [3.627, 3.347, 5.928], [0.665, 6.037, 11.907], [2.359, 9.942, 9.962], [5.976, 8.555, 7.24], [4.214, 4.76, 5.329], [7.401, 4.099, 7.439], [9.603, 5.599, 11.95], [4.543, 7.573, 14.365], [3.764, 1.69, 9.506], [6.638, 4.194, 13.584], [1.526, 5.792, 8.895], [8.834, 4.287, 11.414], [1.582, 2.339, 11.987], [0.816, 10.136, 9.328], [7.004, 7.736, 15.734], [4.566, 9.791, 5.164], [4.319, 6.324, 5.824], [9.826, 3.084, 11.127], [3.014, 5.265, 9.253], [6.645, 4.248, 21.387], [9.232, 2.495, 22.486], [3.982, 9.497, 22.479], [4.79, 2.752, 15.349], [9.234, 9.494, 22.483], [8.086, 0.748, 22.911], [5.236, 5.996, 20.903], [2.514, 5.997, 21.098], [1.398, 4.248, 21.39], [5.36, 5.96, 18.795], [3.332, 2.603, 17.005], [10.349, 2.598, 18.732], [9.232, 5.994, 22.485], [5.276, 4.251, 22.862], [1.794, 5.818, 17.379], [9.258, 4.473, 18.612], [0.026, 7.75, 22.852], [6.466, 7.669, 19.254], [6.259, 0.842, 19.359], [1.399, 7.748, 21.382], [9.108, 1.078, 14.905], [8.084, 4.248, 22.914], [1.816, 7.55, 15.277], [0.025, 4.243, 22.86], [3.938, 4.448, 18.651], [8.456, 2.027, 18.199], [2.646, 7.935, 17.017], [4.165, 9.649, 14.007], [6.074, 2.333, 17.142], [6.648, 7.743, 21.384], [5.24, 8.588, 12.198], [2.511, 2.5, 21.102], [3.314, 9.767, 16.159], [0.671, 1.958, 16.929], [9.394, 7.43, 18.164], [10.487, 2.49, 20.904], [4.866, 2.601, 18.79], [7.766, 5.994, 21.092], [6.831, 5.797, 17.365], [5.233, 2.506, 20.903], [6.649, 0.748, 21.384], [2.511, 9.498, 21.091], [10.385, 9.256, 18.783], [5.275, 0.749, 22.851], [2.277, 0.668, 17.324], [5.66, 6.268, 15.552], [8.085, 7.741, 22.911], [1.151, 9.445, 17.32], [7.761, 2.499, 21.097], [2.835, 7.751, 22.909], [1.6, 4.901, 12.607], [3.982, 2.499, 22.488], [1.171, 7.692, 19.28], [1.396, 0.747, 21.384], [1.183, 4.082, 19.263], [2.835, 0.746, 22.91], [4.452, 6.817, 17.145], [10.484, 9.499, 20.898], [5.276, 7.748, 22.855], [7.536, 8.093, 17.55], [7.72, 3.861, 17.329], [2.835, 4.251, 22.919], [3.984, 5.998, 22.488], [0.244, 5.885, 18.732], [5.234, 9.493, 20.896], [3.812, 0.77, 18.76], [0.585, 3.176, 14.339], [6.374, 4.123, 19.239], [10.491, 5.993, 20.905], [3.727, 8.594, 18.746], [0.025, 0.743, 22.858], [7.758, 9.495, 21.102], [10.438, 9.203, 14.446], [7.327, 0.673, 17.924], [4.789, 0.888, 14.73], [0.9, 7.387, 12.731], [6.127, 9.758, 17.569], [5.554, 3.016, 13.33], [0.944, 0.749, 19.173], [9.151, 3.69, 16.126], [5.105, 10.207, 10.167], [4.931, 9.81, 18.954], [8.669, 9.681, 11.003], [6.103, 5.744, 13.478], [2.373, 9.387, 13.476], [4.074, 2.439, 12.434], [4.956, 6.91, 12.724], [2.989, 4.51, 17.13], [8.593, 9.873, 18.009], [6.617, 4.132, 15.255], [4.131, 4.704, 15.784], [10.065, 2.381, 15.45], [9.447, 10.407, 13.675]]}, "structure_after_r2SCAN": {"cell_angstrom": [10.5, 10.5, 28.0], "elements": "Si O Si O O Si Si O Si O O O O Si O Si O O O O Si O Si O O Si Si Si O O O O Si O O Si O O O Si O O O Si O Si O O O O O O O Si Si O O O O O O O Si Si Si O Si O O Si O O Hf Hf Hf Hf Hf O O O Hf Hf O Hf Hf O O O O O O Hf O O O O O O Hf Hf O Hf O O O O O O Hf O O O Hf O Hf O Hf Hf O O O O O Hf O Hf O O O O O Hf Hf O Hf Hf O O O O O O O O O Al O O O O O O O Ge Ge O O Al Al Al O O O Al Al", "tags": "111100101001000000000101111000010101001010100010101100110001111111110011222122222111221121121212111112121112121222121121221212121221122121112122111111111111111111111", "positions_angstrom": [[6.885, 4.768, 8.852], [3.698, 3.608, 11.166], [0.199, 1.706, 11.211], [10.15, 0.575, 12.179], [0.617, 8.298, 5.572], [5.634, 7.336, 8.253], [4.081, 4.841, 10.261], [6.863, 6.361, 8.703], [1.019, 8.293, 13.874], [8.092, 10.269, 7.649], [0.619, 5.64, 5.708], [4.918, 7.816, 9.589], [3.835, 1.949, 5.082], [0.667, 4.243, 6.538], [4.625, 6.351, 7.427], [8.202, 0.136, 6.054], [4.425, 3.103, 7.324], [7.179, 9.641, 5.242], [0.771, 4.534, 8.137], [8.822, 2.155, 8.283], [4.677, 1.736, 8.162], [5.43, 4.376, 9.448], [8.435, 2.931, 6.916], [10.148, 9.16, 10.032], [4.242, 6.059, 11.296], [1.492, 3.374, 13.18], [3.616, 0.278, 10.358], [1.352, 7.004, 6.168], [7.817, 1.752, 5.931], [5.42, 7.312, 5.081], [9.778, 3.491, 6.216], [0.537, 1.123, 9.741], [3.579, 0.453, 5.725], [7.735, 3.713, 12.616], [2.006, 3.444, 6.106], [5.729, 8.79, 10.591], [9.753, 10.49, 5.574], [1.272, 7.04, 7.802], [2.948, 2.897, 13.806], [5.799, 8.831, 5.647], [3.693, 0.626, 11.986], [2.869, 7.014, 5.62], [8.266, 9.401, 12.576], [7.788, 0.97, 8.697], [6.238, 1.427, 8.486], [0.658, 9.84, 6.07], [7.917, 4.41, 10.032], [2.009, 0.063, 5.516], [0.833, 6.164, 10.302], [0.725, 9.852, 7.679], [8.084, 0.611, 10.229], [7.286, 8.568, 10.304], [3.978, 0.544, 7.303], [3.627, 3.347, 5.928], [0.478, 5.978, 11.863], [2.353, 9.854, 9.891], [5.976, 8.555, 7.24], [4.214, 4.76, 5.329], [7.401, 4.099, 7.439], [9.439, 5.479, 11.921], [4.36, 7.43, 14.222], [3.752, 1.654, 9.508], [6.434, 3.993, 13.452], [1.481, 5.796, 8.875], [8.709, 4.154, 11.38], [1.546, 2.342, 11.902], [0.805, 10.073, 9.299], [6.764, 7.501, 15.574], [4.566, 9.791, 5.164], [4.319, 6.324, 5.824], [9.749, 2.992, 11.11], [2.975, 5.289, 9.169], [6.25, 4.005, 21.203], [8.837, 2.252, 22.301], [3.587, 9.255, 22.294], [4.568, 2.573, 15.192], [8.839, 9.252, 22.299], [7.69, 0.506, 22.727], [4.841, 5.753, 20.718], [2.119, 5.754, 20.914], [1.003, 4.005, 21.205], [5.003, 5.741, 18.607], [3.024, 2.386, 16.856], [10.0, 2.37, 18.546], [8.836, 5.751, 22.301], [4.881, 4.008, 22.678], [1.464, 5.588, 17.193], [8.878, 4.255, 18.534], [-0.37, 7.507, 22.667], [6.112, 7.436, 19.094], [5.904, 0.613, 19.175], [1.003, 7.506, 21.198], [8.806, 1.016, 14.752], [7.689, 4.005, 22.729], [1.601, 7.374, 15.082], [-0.37, 4.001, 22.675], [3.58, 4.233, 18.508], [8.118, 1.801, 18.022], [2.343, 7.721, 16.849], [4.02, 9.517, 13.811], [5.774, 2.102, 16.992], [6.252, 7.5, 21.199], [5.233, 8.522, 12.155], [2.116, 2.257, 20.917], [3.006, 9.583, 16.034], [0.362, 1.757, 16.761], [9.057, 7.21, 17.968], [10.092, 2.247, 20.719], [4.516, 2.377, 18.603], [7.371, 5.751, 20.907], [6.504, 5.584, 17.224], [4.837, 2.263, 20.718], [6.253, 0.505, 21.199], [2.116, 9.256, 20.906], [10.038, 9.033, 18.595], [4.879, 0.507, 22.666], [1.959, 0.443, 17.132], [5.383, 6.061, 15.401], [7.69, 7.498, 22.727], [0.856, 9.206, 17.193], [7.366, 2.257, 20.913], [2.44, 7.509, 22.724], [1.428, 4.895, 12.638], [3.587, 2.257, 22.304], [0.793, 7.446, 19.115], [1.001, 0.505, 21.2], [0.824, 3.857, 19.077], [2.44, 0.503, 22.725], [4.16, 6.652, 16.966], [10.089, 9.256, 20.714], [4.881, 7.506, 22.67], [7.204, 7.867, 17.394], [7.41, 3.655, 17.183], [2.439, 4.008, 22.734], [3.588, 5.756, 22.303], [-0.12, 5.655, 18.528], [4.839, 9.251, 20.711], [3.457, 0.53, 18.597], [0.381, 3.05, 14.236], [6.01, 3.885, 19.062], [10.096, 5.75, 20.72], [3.384, 8.343, 18.613], [-0.37, 0.5, 22.673], [7.363, 9.252, 20.917], [10.383, 9.254, 14.422], [6.971, 0.459, 17.736], [4.562, 0.699, 14.669], [0.563, 7.372, 12.628], [5.778, 9.523, 17.395], [5.343, 2.826, 13.188], [0.558, 0.52, 19.006], [8.941, 3.582, 16.07], [5.112, 10.196, 10.173], [4.577, 9.576, 18.77], [8.644, 9.574, 10.903], [5.905, 5.547, 13.354], [2.242, 9.216, 13.284], [3.796, 2.369, 12.284], [4.887, 6.831, 12.618], [2.662, 4.27, 16.975], [8.25, 9.658, 17.827], [6.389, 3.924, 15.124], [3.904, 4.501, 15.724], [9.801, 2.28, 15.312], [9.334, 10.357, 13.582]]}, "run_times": ["melt and quench of 2 cells with the learned potential PET-MAD, 64 runs (165 atoms): 2,256 to 6,742 s each on 4 vCPUs (AMD EPYC, Intel Xeon).", "r²SCAN relaxation, 128 runs (165 atoms): 96 to 715 s each on 16 vCPUs (AMD EPYC, Intel Xeon).", "HSE06 single point, 4 runs (165 atoms): 383 to 537 s each on 16 vCPUs (AMD EPYC)."]}